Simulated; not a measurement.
{"formula": "ScTiRh", "space_group": "P4/nmm", "property": "Bader charges", "method": {"name": "r²SCAN, with Bader's analysis of an all-electron density by linearised augmented plane waves (LAPW), on the structure that was relaxed by PAW", "program": "The DFT code, after a first analysis in the DFT code", "known_error": "LAPW is used since a first analysis by PAW showed a very flat density between the atoms. There a small change of the density can create, remove or multiply the electrons outside the atoms, and the DFT code warns that even a small error or strain can change an atom's charge by over 1 e. We give no figure for LAPW's own error, and these values are for one functional, one volume and one k-mesh, and for its default basis. A larger basis can still change or remove a faint maximum."}, "notes": ["A Bader charge is not an oxidation state: in a salt it's usually smaller, and in an alloy it also counts how the atoms share the space.", "Our own script averages the atoms' charges, and gives any maximum of the density on a bond between two like atoms of a non-metal or metalloid to those atoms.", "Electrons between the atoms, as in an electride, count as an atom's unless the density has a maximum there.", "The remaining notes are on the crystal's structure and ground state.", "r²SCAN can give a metal moments that are too large, or that the real one lacks, and can choose the wrong order."], "caution": "The crystal's structure or ground state is in some doubt; see the notes after the results.", "values": {"mean_charges_e": {"Sc": 1.11, "Ti": 0.9, "Rh": -1.85}, "mean_basin_volumes_Å3": {"Sc": 13.9, "Ti": 12.3, "Rh": 24.1}, "electrons_outside_the_atoms_per_formula_unit": 0.15}, "structure": {"origin_choice": 2, "cell": {"a": 3.133, "c": 10.463}, "sites": [["Sc", "2c", 0.25, 0.25, 0.1122], ["Ti", "2c", 0.25, 0.25, 0.4169], ["Rh", "2c", 0.25, 0.25, 0.7262]], "relaxed_in": "r²SCAN", "starting_structure": "a calculated one from the Alexandria database"}, "ground_state": {"method": "r²SCAN", "program": "dft", "energy_above_hull_meV_per_atom": 80, "magnetic_order": "ferromagnetic", "kind_of_order_is_decided_in_this_method": false}, "notes_on_the_results": {"notes": ["The density has maxima away from the nuclei, whose 0.15 electrons per formula unit belong to no atom.", "Those maxima are faint: on the way to a nearby nucleus the density falls by at most 0.84%. The charges of a formula unit's atoms add up to the electrons outside the atoms, and so depend on them too.", "No other run in this record confirms LAPW's figures.", "The LAPW run was spin-polarised, and its cell of 6 atoms ended with an absolute magnetisation of 1.69 μB, for the first analysis's 1.68.", "The remaining notes are on the crystal's structure and ground state.", "The magnetic order is undecided, since a rougher run with opposed spins, which are slight within the atomic spheres, ended near or below parallel spins and wasn't followed up."]}, "run_times": {"this_property": ["r²SCAN single point with Bader charges (6 atoms, 1,024 k-points, spin-polarised): 73 s on 4 vCPUs (Intel Xeon).", "r²SCAN all-electron LAPW single point with Bader charges (6 atoms, 1,024 k-points, spin-polarised): 4.8 min on 4 vCPUs (Intel Xeon).", "Together these used 24 vCPU-minutes."]}}